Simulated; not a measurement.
{"material": "amorphous SiO₂/largely crystalline HfO₂ with an oxide layer of 50% Lu and 50% Ti", "family": "dipole layers between amorphous silica and largely crystalline hafnia", "design": {"dopant": "Lu", "codopant": "Ti", "share": 50}, "added_cations_1e14_per_cm2": {"Lu": 3.63, "Ti": 3.63}, "method": "Learned potentials made this structure. NEP89 quenched the two films, and PET-MAD relaxed them, and then, with every mass set to 25 u, melted the middle of the stack at 5000 K, held it at 3200 K for 4.5 ps, cooled it to 1400 K in 9 ps and then to 100 K, and relaxed it. r²SCAN at 500 eV (PAW, Γ point, dipole correction) then relaxed it for up to 12 steps, towards 0.12 eV/Å. Atoms tagged 0 stayed where the potentials put them, and those tagged 2 moved as one body. The undoped stacks' and crystalline oxides' values were calculated beforehand in the DFT code, with the same PAW files. A threshold shift is the vacuum step of a blank, which is the same stack with a layer of HfO₂, less this stack's.", "check_against_measurements": "This method missed its check: for six elements, differences between mean shifts were 0.32 V off, where 0.25 was allowed and predicting no change gives 0.44. That supports a large change's direction, and not its size. The other quantities are unchecked. No measured shift was compared for Lu. Measured with Ti alone, in other stacks: about +0.25 V for 1 nm of its oxide (Maeng et al., Applied Physics Letters 96, 082905, 2010).", "limits": "There is no silicon channel, gate metal or fixed charge, and the layer was put at the interface by hand. The potentials have no explicit long-range electrostatics. PET-MAD's energies favour large dipoles more than r²SCAN's do, so it probably exaggerates differences between layers. The slab's free faces can set its gap. The melt's height is fixed by an assumed volume for each oxide, which the added thickness mostly repeats.", "note": "This is one small glass. Its step scatters from glass to glass by 0.6 to 1.2 V, depending on the layer, so only the mean of many is a prediction. A state's shares are as the DFT code divides it among the atoms, and another division would give other shares.", "zero_of_the_shifts": "The blank only adds HfO₂ to HfO₂, which should shift nothing, yet its vacuum step lies 0.26 ± 0.05 V from that of the stack with no layer, for an unknown cause. So the zero of these shifts is unsure by about that much, and those from the blank were mostly more negative than the measured ones. This layer's mean shift is negative from the blank and positive from the stack with no layer, so the calculation doesn't show which way it moves a threshold.", "threshold_shift_of_all_cells_V": {"mean": -0.128, "standard_error": 0.069, "cells": 127, "mean_from_the_stack_with_no_layer": 0.135}, "r2SCAN": {"vacuum_step_hafnia_less_silica_eV": -1.242, "slab_gap_eV": 3.136, "highest_filled_state_shares": {"Si": 0.01, "O": 0.85, "Hf": 0.01, "Lu": 0.11, "Ti": 0.02}, "lowest_empty_state_shares": {"Si": 0.01, "O": 0.18, "Hf": 0.01, "Lu": 0.0, "Ti": 0.79}, "threshold_shift_V": -0.733, "largest_force_left_eV_per_angstrom": 0.094, "dopants": {"Lu": {"effective_coordination_number": 4.29, "oxygen_bond_angstrom": 2.129, "share_of_its_oxygens_on_Si": 0.62, "share_of_its_oxygens_on_Hf": 0.25}, "Ti": {"effective_coordination_number": 4.31, "oxygen_bond_angstrom": 1.877, "share_of_its_oxygens_on_Si": 0.35, "share_of_its_oxygens_on_Hf": 0.53}}, "Si_O_Si_bridges": 41, "oxygens_on_one_Si": 14, "O_O_bonds": 0}, "structure_from_the_learned_potentials": {"cell_angstrom": [10.5, 10.5, 29.0], "elements": "Si Si O O O Si O Si Si O O Si O O Si O O O O O O Si O O Si Si Si Si O O O Si O O O O Si O Si O O O O O Si O O O Si O O Si O Si O O Si O O O Si O Si O O O O O Si O Si O O O O Hf O Hf O Hf O O Hf O Hf Hf O O Hf O O O Hf O Hf O Hf O O O Hf O Hf O Hf Hf O Hf O O O O O O O O O O O O Hf O O O O Hf Hf O O Hf O O O Hf Hf Hf O Hf O O Hf O O O O O Lu Ti O O Lu O O O O Ti O Lu Ti Lu O Ti O O O O", "tags": "0110110001000111101101101011110110011101111111001001001110100000110001002121111122221222211212122111112211122121112121212212121212222122211122111111111111111111111111", "positions_angstrom": [[5.265, 9.789, 6.24], [7.53, 5.778, 9.346], [2.311, 8.892, 16.479], [4.364, 3.748, 6.645], [8.643, 5.262, 10.418], [0.048, 7.832, 13.399], [2.082, 4.79, 7.296], [4.171, 7.804, 8.254], [0.012, 1.104, 6.967], [2.867, 9.188, 11.884], [4.382, 6.175, 7.973], [0.307, 8.926, 5.976], [2.952, 1.602, 7.45], [4.088, 0.47, 14.938], [9.152, 9.277, 11.132], [9.645, 2.775, 10.801], [6.242, 2.848, 11.089], [5.263, 8.869, 7.618], [10.045, 0.136, 11.229], [7.616, 9.768, 11.279], [6.665, 4.502, 8.766], [3.618, 9.662, 10.532], [1.893, 2.952, 9.228], [0.81, 10.486, 6.079], [6.22, 10.063, 11.992], [8.231, 9.89, 6.212], [8.792, 6.603, 15.654], [5.215, 5.879, 11.241], [1.426, 7.142, 12.769], [9.229, 2.429, 15.757], [0.596, 0.721, 8.465], [5.859, 2.572, 12.696], [6.888, 3.023, 13.912], [3.448, 6.298, 5.604], [4.139, 8.991, 5.314], [5.324, 8.638, 16.185], [2.929, 7.728, 12.662], [6.065, 0.962, 12.788], [2.056, 1.378, 8.783], [5.113, 10.148, 10.818], [9.33, 8.442, 9.746], [8.729, 7.904, 16.617], [6.292, 6.578, 10.166], [9.88, 6.782, 14.434], [9.999, 4.332, 10.388], [1.479, 1.939, 11.786], [1.498, 8.148, 5.185], [10.365, 4.466, 8.772], [10.383, 1.648, 11.768], [6.758, 9.815, 5.554], [2.825, 8.132, 7.395], [5.725, 3.519, 9.699], [8.307, 6.558, 8.065], [2.994, 7.885, 5.788], [3.786, 8.261, 9.722], [2.844, 0.373, 9.774], [0.012, 2.402, 14.665], [8.932, 0.849, 6.604], [9.484, 8.137, 12.214], [9.318, 9.075, 5.286], [3.603, 5.219, 6.865], [0.397, 2.699, 6.857], [4.455, 2.186, 7.252], [5.073, 0.924, 6.415], [4.516, 4.538, 10.359], [0.807, 4.771, 11.211], [5.297, 2.321, 8.651], [10.45, 8.149, 7.394], [1.056, 3.74, 7.965], [1.375, 1.57, 15.076], [9.045, 8.014, 8.223], [8.076, 9.159, 7.646], [2.135, 5.747, 23.756], [3.783, 7.35, 17.939], [9.13, 5.747, 23.752], [9.276, 8.69, 18.326], [2.224, 7.168, 19.935], [3.924, 6.038, 19.65], [9.127, 9.936, 20.141], [7.383, 0.666, 19.638], [9.124, 2.938, 23.812], [2.129, 0.497, 23.762], [0.381, 1.789, 23.39], [0.385, 0.535, 21.806], [9.173, 3.399, 18.302], [9.137, 9.626, 22.292], [9.135, 0.498, 23.763], [0.381, 3.261, 22.003], [3.882, 7.037, 23.388], [7.331, 4.596, 18.184], [0.45, 7.491, 18.242], [5.632, 8.187, 23.815], [7.382, 5.841, 19.742], [5.628, 0.496, 23.748], [2.088, 8.699, 18.454], [7.39, 0.53, 21.806], [2.133, 4.374, 22.284], [2.14, 3.757, 16.454], [2.135, 4.674, 20.141], [0.393, 2.277, 18.193], [5.61, 3.377, 18.272], [5.631, 9.892, 20.141], [9.128, 4.372, 22.286], [7.368, 5.783, 21.806], [0.431, 6.077, 19.676], [3.885, 0.828, 19.691], [2.184, 1.93, 19.928], [5.625, 4.377, 22.288], [2.135, 2.939, 23.813], [9.19, 4.609, 20.065], [2.132, 8.189, 23.814], [6.881, 0.481, 15.43], [2.091, 9.939, 20.145], [7.457, 2.105, 17.706], [7.387, 8.507, 22.003], [8.996, 1.957, 19.763], [5.628, 5.745, 23.766], [7.349, 9.68, 18.219], [3.87, 0.528, 21.801], [0.513, 4.746, 18.145], [5.633, 9.618, 22.285], [5.625, 2.937, 23.813], [8.921, 7.151, 19.629], [3.883, 8.504, 21.995], [5.675, 3.213, 16.146], [3.877, 1.788, 23.382], [2.162, 3.401, 18.476], [3.879, 3.251, 21.987], [5.637, 4.638, 20.172], [7.382, 7.036, 23.39], [0.385, 8.507, 21.993], [0.387, 5.784, 21.801], [7.375, 3.257, 21.993], [0.359, 0.852, 19.686], [0.385, 7.041, 23.384], [2.134, 9.625, 22.286], [3.887, 5.78, 21.804], [5.489, 8.758, 18.24], [5.685, 1.912, 19.69], [0.352, 10.014, 18.182], [7.378, 1.791, 23.384], [9.137, 8.187, 23.816], [1.775, 6.414, 15.849], [7.342, 6.297, 15.127], [9.415, 5.282, 16.426], [5.911, 9.03, 13.209], [3.577, 2.507, 15.535], [0.767, 4.983, 16.001], [4.326, 3.062, 13.135], [3.402, 8.184, 14.158], [2.504, 3.682, 11.556], [0.485, 3.954, 14.467], [6.008, 5.313, 12.466], [0.395, 9.231, 14.046], [4.275, 5.81, 15.394], [5.513, 9.845, 14.837], [3.956, 4.62, 18.272], [2.052, 10.047, 14.832], [3.422, 7.239, 15.928], [5.978, 5.006, 14.512], [3.885, 9.936, 18.29], [7.335, 2.148, 15.711], [3.873, 6.654, 11.828], [3.81, 2.125, 17.86], [9.846, 1.804, 13.299], [5.823, 7.129, 19.424]]}, "structure_after_r2SCAN": {"cell_angstrom": [10.5, 10.5, 29.0], "elements": "Si Si O O O Si O Si Si O O Si O O Si O O O O O O Si O O Si Si Si Si O O O Si O O O O Si O Si O O O O O Si O O O Si O O Si O Si O O Si O O O Si O Si O O O O O Si O Si O O O O Hf O Hf O Hf O O Hf O Hf Hf O O Hf O O O Hf O Hf O Hf O O O Hf O Hf O Hf Hf O Hf O O O O O O O O O O O O Hf O O O O Hf Hf O O Hf O O O Hf Hf Hf O Hf O O Hf O O O O O Lu Ti O O Lu O O O O Ti O Lu Ti Lu O Ti O O O O", "tags": "0110110001000111101101101011110110011101111111001001001110100000110001002121111122221222211212122111112211122121112121212212121212222122211122111111111111111111111111", "positions_angstrom": [[5.265, 9.789, 6.24], [7.519, 5.782, 9.309], [2.854, 9.02, 16.221], [4.364, 3.748, 6.645], [8.592, 5.238, 10.402], [0.245, 7.917, 13.356], [2.082, 4.79, 7.296], [4.171, 7.804, 8.254], [0.012, 1.104, 6.967], [3.006, 9.248, 11.876], [4.382, 6.175, 7.973], [0.307, 8.926, 5.976], [2.952, 1.602, 7.45], [4.549, 0.446, 14.772], [9.331, 9.339, 11.057], [9.685, 2.766, 10.796], [6.408, 2.828, 11.018], [5.263, 8.869, 7.618], [10.278, 0.167, 11.166], [7.807, 9.894, 11.06], [6.665, 4.502, 8.766], [3.712, 9.725, 10.488], [1.842, 2.936, 9.183], [0.81, 10.486, 6.079], [6.421, 10.088, 11.812], [8.231, 9.89, 6.212], [9.183, 6.481, 15.639], [5.289, 5.867, 11.142], [1.575, 7.177, 12.665], [9.834, 2.576, 15.649], [0.596, 0.721, 8.465], [6.228, 2.56, 12.63], [7.416, 3.039, 13.675], [3.448, 6.298, 5.604], [4.139, 8.991, 5.314], [5.88, 8.729, 15.91], [3.085, 7.728, 12.536], [6.35, 0.938, 12.72], [2.056, 1.378, 8.783], [5.217, 10.219, 10.745], [9.451, 8.421, 9.728], [9.049, 7.685, 16.712], [6.294, 6.645, 10.058], [10.168, 6.817, 14.38], [9.956, 4.337, 10.356], [1.614, 2.134, 11.746], [1.498, 8.148, 5.185], [10.365, 4.466, 8.772], [10.551, 1.691, 11.698], [6.758, 9.815, 5.554], [2.825, 8.132, 7.395], [5.755, 3.501, 9.686], [8.307, 6.558, 8.065], [2.994, 7.885, 5.788], [3.827, 8.299, 9.723], [2.87, 0.388, 9.771], [0.514, 2.417, 14.491], [8.932, 0.849, 6.604], [9.632, 8.285, 12.234], [9.318, 9.075, 5.286], [3.603, 5.219, 6.865], [0.397, 2.699, 6.857], [4.455, 2.186, 7.252], [5.073, 0.924, 6.415], [4.612, 4.519, 10.37], [0.666, 4.889, 11.24], [5.297, 2.321, 8.651], [10.45, 8.149, 7.394], [1.056, 3.74, 7.965], [1.872, 1.59, 14.863], [9.045, 8.014, 8.223], [8.076, 9.159, 7.646], [2.76, 5.959, 23.474], [4.353, 7.509, 17.689], [9.756, 5.959, 23.471], [9.859, 8.839, 18.13], [2.828, 7.368, 19.678], [4.533, 6.219, 19.378], [9.731, 10.116, 19.868], [7.993, 0.867, 19.355], [9.749, 3.15, 23.53], [2.755, 0.709, 23.48], [1.007, 2.001, 23.108], [1.011, 0.747, 21.525], [9.762, 3.567, 17.963], [9.762, 9.838, 22.011], [9.761, 0.71, 23.482], [1.006, 3.474, 21.722], [4.508, 7.249, 23.106], [7.922, 4.761, 17.937], [1.038, 7.678, 17.971], [6.258, 8.399, 23.534], [8.023, 6.048, 19.458], [6.253, 0.709, 23.467], [2.68, 8.887, 18.204], [8.016, 0.742, 21.524], [2.759, 4.587, 22.003], [2.726, 3.84, 16.164], [2.771, 4.873, 19.881], [1.015, 2.492, 17.943], [6.231, 3.557, 18.062], [6.246, 10.074, 19.849], [9.753, 4.584, 22.005], [7.994, 5.995, 21.524], [1.049, 6.271, 19.408], [4.49, 0.988, 19.416], [2.79, 2.125, 19.69], [6.251, 4.589, 22.007], [2.76, 3.151, 23.531], [9.834, 4.804, 19.738], [2.758, 8.401, 23.532], [7.422, 0.601, 15.229], [2.717, 10.142, 19.865], [8.036, 2.264, 17.476], [8.012, 8.72, 21.722], [9.607, 2.13, 19.477], [6.253, 5.957, 23.485], [7.964, 9.877, 17.93], [4.496, 0.74, 21.519], [1.239, 4.974, 17.852], [6.259, 9.83, 22.003], [6.25, 3.149, 23.531], [9.586, 7.357, 19.499], [4.509, 8.716, 21.714], [6.239, 3.267, 15.942], [4.503, 2.0, 23.1], [2.79, 3.577, 18.252], [4.505, 3.463, 21.706], [6.263, 4.846, 19.897], [8.007, 7.248, 23.108], [1.011, 8.72, 21.712], [1.012, 5.996, 21.519], [8.001, 3.469, 21.712], [0.957, 1.052, 19.408], [1.011, 7.253, 23.102], [2.76, 9.837, 22.005], [4.512, 5.992, 21.523], [6.122, 8.928, 17.959], [6.292, 2.099, 19.462], [0.935, 10.192, 17.925], [8.004, 2.003, 23.102], [9.763, 8.399, 23.534], [2.24, 6.516, 15.613], [7.755, 6.09, 15.126], [9.967, 5.164, 16.267], [6.209, 9.016, 13.006], [4.151, 2.457, 15.401], [1.37, 5.048, 15.811], [4.823, 3.092, 13.324], [3.72, 8.134, 13.957], [2.236, 4.046, 12.145], [1.112, 3.936, 14.097], [6.183, 5.423, 12.343], [0.682, 9.261, 14.063], [4.73, 5.89, 15.269], [6.048, 9.966, 14.604], [4.567, 4.782, 18.012], [2.499, 10.063, 14.505], [3.949, 7.363, 15.737], [6.327, 4.966, 14.339], [4.505, 10.09, 18.003], [7.886, 2.265, 15.482], [3.912, 6.586, 11.712], [4.409, 2.267, 17.662], [10.126, 1.778, 13.278], [6.448, 7.309, 19.124]]}, "run_times": ["melt and quench of 2 cells with the learned potential PET-MAD, 64 runs (166 atoms): 2,174 to 5,168 s each on 4 vCPUs (AMD EPYC, Intel Xeon).", "r²SCAN relaxation, 128 runs (166 atoms): 127 to 1,199 s each on 16 vCPUs (AMD EPYC, Intel Xeon).", "HSE06 single point, 3 runs (166 atoms): 508 to 997 s each on 16 vCPUs (AMD EPYC, Intel Xeon)."]}